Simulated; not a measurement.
{"formula": "AgBiSe3", "space_group": "Cmcm", "property": "orbital make-up of the electronic states", "method": {"name": "r²SCAN+rVV10, with Löwdin's projections of the states", "program": "our DFT code", "known_error": "In our tests on 61 crystals, our DFT code and VASP agreed within 0.05 eV on a centre and 1 point on a share nine times in ten, but another choice of orbitals often changes a share by 10 to 60% of itself, and typically moves a centre by 0.1 eV, or by 0.3 for an early metal's d and 0.7 for a metal's p."}, "notes": ["Our DFT code projects the states on free atoms' orbitals, made orthogonal by Löwdin's method, and our own script averages over energy, so counts and shares are approximate.", "A shell's centre is the mean energy of the middle 80% of its filled states, over all its element's atoms, and its marks are the means around their 10% and 90% points. Its count includes its share of the bonds, so a formally empty shell has one too.", "Energies are from the Fermi level, and states are counted down to −12 eV, or −17 for Bi 6s, Bi 6p and Se 4p. A shell may have gaps between its marks, so its centre is a mean and needn't be a level. Weight in a distant band can pull a mark far out, and the centre too.", "Densities of states are of both spins, and are converged to about 5%, except beside narrow peaks and in dips. Those at the Fermi level are averaged over about 0.1 eV, so beside a steep edge they take in its tail.", "The rest of the states lies in shells that aren't named, such as most elements' outer s, or in no orbital, as between the atoms. Most metals' empty p shells aren't projected on, so their neighbours' counts and shares take in part of that weight.", "These states are calculated without spin–orbit coupling, which would split Bi 6p and Se 4p.", "The remaining notes are on the crystal's structure and ground state.", "r²SCAN+rVV10 puts Cu's and Ag's filled d levels too high, so such a compound's gap is typically 0.6 to 1.1 eV too narrow, and can close."], "values": {"filled_shells": {"Ag 4d": {"electrons_per_atom": 9.8, "centre_eV": -3.99, "lower_mark_eV": -5.1, "upper_mark_eV": -2.4}, "Bi 6s": {"electrons_per_atom": 2.0, "centre_eV": -10.8, "lower_mark_eV": -13.7, "upper_mark_eV": -4.9}, "Bi 6p": {"electrons_per_atom": 2.4, "centre_eV": null, "lower_mark_eV": null, "upper_mark_eV": -1.3}, "Se 4p": {"electrons_per_atom": 4.4, "centre_eV": -3.29, "lower_mark_eV": -6.1, "upper_mark_eV": -0.9}}, "states_at_the_fermi_level_per_eV_per_atom": 0.07, "mean_states_per_eV_per_atom_in_ranges_from_the_fermi_level": {"−1.5 to 0 eV": 0.49, "−0.3 to 0 eV": 0.21, "0 to 0.3 eV": 0.07, "0 to 1.5 eV": 0.29}, "shares_at_the_fermi_level_percent": {"Se 4p": 72, "Bi 6p": 13, "Ag 4d": 10, "the rest": 5}, "states_at_the_fermi_level_per_eV_per_atom_of_its_element": {"Ag 4d": 0.036, "Bi 6s": 0.0, "Bi 6p": 0.044, "Se 4p": 0.084}}, "structure": {"cell": {"a": 4.119, "b": 14.316, "c": 8.6}, "sites": [["Ag", "4a", 0, 0, 0], ["Bi", "4c", 0, 0.2591, 0.25], ["Se", "4c", 0, 0.8956, 0.25], ["Se", "8f", 0, 0.3763, 0.61]], "relaxed_in": "r²SCAN+rVV10", "starting_structure": "a calculated one from the Alexandria database"}, "ground_state": {"method": "r²SCAN+rVV10", "program": "our DFT code", "energy_above_hull_meV_per_atom": 104, "magnetic_order": "none"}, "notes_on_the_results": {"notes": ["Part of Bi 6p lies far down, among the s bands, which pull its lower mark down to −10.6 eV, and can pull its centre too, which comes out at −3.89 eV, so neither is given as a value.", "Within 1.5 eV of the Fermi level the density of states, per eV and atom and averaged over about 0.1 eV, is highest (0.72) at −1.35 eV. Within 1.5 eV of the Fermi level it is lowest (0.048) at +0.05 eV.", "The remaining notes are on the crystal's structure and ground state.", "The crystal's relaxation began in space group P2_1/m with 10 atoms in the primitive cell, and ended within 0.03 Å of the higher symmetry of space group Cmcm.", "Spin–orbit coupling takes the ground state's density of states at the Fermi level from 0.07 to 0.11 per eV per atom."]}, "run_times": {"this_property": ["Our DFT code, r²SCAN+rVV10 single point with density of states (10 atoms, 180 k-points, 1,224-point k-mesh for the density of states): 45 s on 16 vCPUs (AMD EPYC)."]}}